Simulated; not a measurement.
{"material": "A free film of polar orthorhombic (Pca2₁) Hf0.5Zr0.5O2 with (011) faces, 8 layers of cations thick, at +1.5% biaxial strain, with 1 × (OH⁻ added on the polarisation's positive face and H⁺ added on its negative one) in the cell", "series": ["A free film of polar orthorhombic (Pca2₁) Hf0.5Zr0.5O2 with (011) faces, 8 layers of cations thick, with 1 × (OH⁻ added on the polarisation's positive face and H⁺ added on its negative one) in the cell. What changes is the strain.", "A free film of polar orthorhombic (Pca2₁) Hf0.5Zr0.5O2 with (011) faces, 8 layers of cations thick, at +1.5% biaxial strain. What changes is what cancels the polarisation's bound charge.", "A free film of a compound in the phase polar orthorhombic (Pca2₁) with (011) faces, 8 layers of cations thick, at +1.5% biaxial strain, with 1 × (OH⁻ added on the polarisation's positive face and H⁺ added on its negative one) in the cell. What changes is the compound."], "method": "Plane-wave PAW DFT in VASP 6.6.1, with static nuclei and a 600 eV cutoff, on a neutral periodic film of Zr8Hf8O33H2 with 14 Å of vacuum and a dipole correction. It was cut from the crystal's r²SCAN+rVV10 structure (indexed on a cell of 5.248, 5.039 and 5.061 Å at 90.0°, 90.2° and 90.0°), with a face of 5.327 × 7.249 Å at 89.9°. Hf and Zr fill alternate planes, which cross the film. Energies are on a 2×1 k-mesh that is shifted off Γ. Levels are on a 2×2 one with Γ, which can miss a band's edge, and so are HSE06's energies, as differences from r²SCAN+rVV10's. One-shot HSE06 is HSE06's energy and levels on r²SCAN+rVV10's orbitals, without self-consistency. There is no vibrational energy, substrate or electrode. The learned potential PET-MAD, with an electrostatic term of ours, relaxed 1072 arrangements of a face on 2 cuts of the crystal, with the inside held, and then 61 whole films. It also relaxed 9 starts made from the forms that like films take at another thickness or strain, in a smaller cell or in a like compound, or from its own with Hf and Zr exchanged. With steps from PET-MAD, r²SCAN+rVV10 relaxed 6 structures, and this is the lowest that keeps the phase. The others ended +0.01, +0.11, +0.15, +0.33 and +0.37 eV from it. No larger cell was searched, and no other phase unless this film or a like one fell into it. Every atom was free, with no symmetry. The other functionals' values are single points on that structure and on its crystal's. By our own marks, a film keeps its phase if at most a twentieth of its middle layers' bonds break, as few are new, and as vectors they lie within 0.35 Å of the crystal's on average. A bond that moves by over 1.2 Å counts as broken.", "known_errors": ["We have no measured energy for this sort of ending.", "The crystals' ionisation energies in HSE06, one-shot or self-consistent, against 9 from photoemission on oxides and GaN: 7% off on average (our mark is 10%), and 3 are too large in size; the changes between them are 71% off (mark 50%), and 24 of 27 go the right way. This missed our marks.", "A search with twice the effort, from another seed, found a lower form, by over 0.02 J/m², in 3 of 34 films with an ending or moved ions that keep their phase. The largest gain was 0.09 J/m², or 8% of their mean surface energy.", "The records give the forms so found, but a film with no such start may have missed as much.", "With hydrogen on the faces, the levels depend on which of several nearly tied arrangements is lowest. In 33 of our first 94 watered films with several forms, those within 0.1 eV of each other differed by over 0.5 eV in the vacuum's step, and by up to 1.9 eV, or 30% of an ionisation energy.", "In PBEsol, Quantum ESPRESSO's energies for each area differ from VASP's by 1.1% on average, in 82 of our bare films.", "On average over the 306 of our bare Hf0.5Zr0.5O2 films that had both, one-shot HSE06 differs from self-consistent HSE06 by 0.2% in the energy for each area, +0.05 eV (+0.6%) in the ionisation energy and +0.13 eV (+2.4%) in the gap."], "doubts": ["Some of these results are doubtful; see the notes after them."], "thickness_at_the_crystal's_density_nm": 1.41, "r²SCAN+rVV10_phase": "Of the 81 bonds that its middle has as cut, it has broken 0, and it has made 1 new. As vectors they lie 0.11 Å from the crystal's. The coordination there is 6.7. So it keeps its phase.", "energies": {"about": "The film's energy over that of its crystal under the same strain and the gases, for the area of its two faces, so it's their mean. The cell takes up 1 H2O, as free molecules at 0 K.", "surface_energy_J_per_m2": {"r²SCAN+rVV10": 1.403, "r²SCAN": 1.188, "PBEsol": 1.103, "LDA": 1.256, "one-shot HSE06": 1.101, "HSE06": 1.099, "spread_as_percent_of_the_main_value": 22}, "the_compound's_usual_phase": "monoclinic (P2₁/c)", "the_film's_energy_over_that_phase's_crystal_and_the_gases_meV_per_cation": {"r²SCAN+rVV10": 478.5, "r²SCAN": 423.7, "PBEsol": 406.4, "LDA": 459.0, "one-shot HSE06": 414.6, "HSE06": 414.1}, "its_own_crystal's_part_of_that_meV_per_cation": {"r²SCAN+rVV10": 55.8, "r²SCAN": 65.7, "PBEsol": 74.2, "LDA": 80.7, "one-shot HSE06": 82.8, "HSE06": 83.2}, "energy_of_the_change_from_the_bare_film_eV": {"for": "each pair of charges", "r²SCAN+rVV10": -3.441, "r²SCAN": -3.263, "PBEsol": -3.139, "LDA": -3.552, "one-shot HSE06": -3.01, "HSE06": -2.992, "methods_agree_on_the_sign": "yes"}}, "r²SCAN+rVV10_stress": {"about": "The film's stress beyond its crystal's, as the mean of its two faces. It's positive where a face would shrink, and x is along the cell's first axis.", "surface_stress_N_per_m": {"xx": -0.22, "yy": 3.41, "xy": -0.01}, "the_crystal's_own_GPa": {"xx": 5.83, "yy": 4.96, "xy": 0.04}}, "r²SCAN+rVV10_polarisation": {"the_crystal's_bound_charge_by_formal_charges": "0.84 e on each face of the cell (35 μC/cm²), positive on the bottom", "opposite_charge_of_the_moved_ions_e": 1, "cations'_mean_shift_against_the_anions_along_x_y_and_the_normal_A": {"in_the_crystal": [0.016, 0.204, -0.185], "in_the_film's_middle": [0.017, 0.21, -0.205]}, "about_that_shift": "The film's is the crystal's, plus the mean change in each middle cation's offset from the centre of the 8 anions that are its nearest in the unstrained crystal.", "that_shift_in_the_middle_along_the_crystal's_as_percent_of_it": 107}, "levels_eV": {"the_top's_vacuum_over_the_bottom's": {"r²SCAN+rVV10": -1.49, "r²SCAN": -1.51, "PBEsol": -1.34, "LDA": -1.3, "HSE06": -1.69}, "about_the_edges": "Against the vacuum beside each face. The film's own edges are its last filled and first empty levels, wherever in the film they lie. The crystal's edges are those of the bulk, placed by the mean potential at the middle layers' cations, so they leave out surface states and confinement.", "the_film's_own_edges": {"r²SCAN+rVV10": {"top": {"ionisation_energy": 5.58, "electron_affinity": 1.77}, "bottom": {"ionisation_energy": 7.08, "electron_affinity": 3.27}, "gap": 3.81}, "one-shot HSE06": {"top": {"ionisation_energy": 6.33, "electron_affinity": 1.35}, "bottom": {"ionisation_energy": 7.83, "electron_affinity": 2.85}, "gap": 4.99}, "HSE06": {"top": {"ionisation_energy": 6.15, "electron_affinity": 1.4}, "bottom": {"ionisation_energy": 7.84, "electron_affinity": 3.09}, "gap": 4.76}}, "the_crystal's_edges": {"r²SCAN+rVV10": {"top": {"ionisation_energy": 5.96, "electron_affinity": 1.42}, "bottom": {"ionisation_energy": 7.46, "electron_affinity": 2.92}, "gap": 4.54}, "one-shot HSE06": {"top": {"ionisation_energy": 6.71, "electron_affinity": 0.93}, "bottom": {"ionisation_energy": 8.21, "electron_affinity": 2.43}, "gap": 5.78}, "HSE06": {"top": {"ionisation_energy": 6.6, "electron_affinity": 0.92}, "bottom": {"ionisation_energy": 8.29, "electron_affinity": 2.61}, "gap": 5.68}}, "change_in_the_crystal's_ionisation_energy_from_the_bare_film_as_the_faces'_mean": {"r²SCAN+rVV10": 0.27, "one-shot HSE06": 0.27, "HSE06": 0.3, "methods_agree_on_the_sign": "yes"}}, "r²SCAN+rVV10_structure": {"about": "Coordinations are Hoppe's effective ones, with their weighted bond lengths. An anion's charge is Bader's, with its hydrogens'. A face's anions are those down to 1.2 Å under its outer layer of cations.", "space_group_within_0.05_A": "P1", "its_cut_leaves_two_like_faces": false, "the_crystal": {"coordination": 6.7, "bond_A": 2.146, "bader_charge_e": 2.67, "anions": ["4 O on 3 cations at 2.12 Å, -1.33 e", "4 O on 4 cations at 2.20 Å, -1.35 e"]}, "layers_of_cations_from_the_top": {"coordination": [5.2, 6.7, 6.6, 6.6, 6.6, 6.8, 6.5, 5.6], "bond_A": [2.091, 2.155, 2.143, 2.145, 2.147, 2.152, 2.147, 2.089], "bader_charge_e": [2.61, 2.68, 2.67, 2.67, 2.67, 2.66, 2.65, 2.62]}, "spacings_between_them_A": [1.56, 1.873, 1.699, 1.83, 1.69, 1.97, 1.352], "their_changes_from_the_crystal's_percent": [-11.0, 5.5, -3.1, 3.1, -3.6, 11.0, -22.9], "each_face's_anions_and_any_foreign_ones_inside": {"top": ["1 O on 2 cations at 2.07 Å, -1.32 e", "3 O on 3 cations at 2.13 Å, -1.32 e", "1 OH on 2 cations at 2.22 Å, -0.72 e"], "bottom": ["1 O on 2 cations at 1.99 Å, -1.25 e", "3 O on 3 cations at 2.11 Å, -1.30 e", "1 OH on 1 cation at 1.93 Å, -0.63 e"]}, "cell_A": [[5.327, 0.0, 0.0], [0.018, 7.249, 0.0], [0.0, 0.0, 29.6]], "fractional_positions": {"H": "0.9873 0.8892 0.7632; 0.0711 0.8640 0.2368", "O": "0.3828 0.9642 0.7573; 0.2584 0.4927 0.7430; 0.8557 0.8690 0.7413; 0.7202 0.4524 0.7337; 0.1110 0.2079 0.6981; 0.2110 0.7421 0.6825; 0.6197 0.1370 0.6807; 0.7097 0.7129 0.6727; 0.3425 0.4568 0.6392; 0.8432 0.3937 0.6254; 0.2560 0.9982 0.6230; 0.7559 0.9613 0.6122; 0.1119 0.7137 0.5794; 0.2171 0.2477 0.5633; 0.6182 0.6401 0.5627; 0.7199 0.2138 0.5543; 0.3582 0.9567 0.5217; 0.8536 0.8943 0.5032; 0.2692 0.5022 0.5029; 0.7615 0.4672 0.4953; 0.1170 0.2127 0.4631; 0.6107 0.1331 0.4430; 0.2306 0.7559 0.4429; 0.7314 0.7134 0.4334; 0.8402 0.3776 0.3943; 0.3088 0.4651 0.3922; 0.2501 0.0157 0.3817; 0.7487 0.9687 0.3708; 0.1584 0.7329 0.3327; 0.6715 0.6138 0.3323; 0.2506 0.2522 0.3194; 0.7678 0.2381 0.3167; 0.0017 0.9524 0.2572", "Zr": "0.4374 0.2271 0.7339; 0.9544 0.9660 0.6734; 0.4474 0.7330 0.6180; 0.9567 0.4709 0.5588; 0.4597 0.2340 0.4995; 0.9565 0.9815 0.4348; 0.4650 0.7441 0.3765; 0.9985 0.4698 0.3356", "Hf": "0.4994 0.7101 0.7310; 0.0005 0.4863 0.6861; 0.5151 0.2247 0.6149; 0.0214 0.9915 0.5593; 0.5266 0.7263 0.4950; 0.0290 0.5009 0.4455; 0.5234 0.2281 0.3707; 0.0230 0.0215 0.3202"}}, "notes_on_the_results": {"doubts": ["The bare film that its change counts from lies on another cut of the crystal, so that change includes rearranging the film from one cut to the other.", "The bare film that its change counts from is only metastable, 0.42 J/m² over one that has left the phase, in r²SCAN+rVV10."]}, "run_times": ["a crystal's r²SCAN+rVV10 relaxation in VASP, with steps from PET-MAD, 3 runs (12 atoms): 255 to 353 s each on 16 vCPUs (AMD EPYC, Intel Xeon).", "a search of the faces with the learned potential PET-MAD, 6 runs (48 to 51 atoms): 376 to 821 s each on 16 vCPUs (AMD EPYC, Intel Xeon).", "a film's r²SCAN+rVV10 relaxation in VASP, with steps from PET-MAD, 16 runs (48 to 51 atoms): 424 to 2,189 s each on 16 vCPUs (AMD EPYC, Intel Xeon).", "relaxations with the learned potential PET-MAD, 5 runs (48 to 51 atoms): 30 to 123 s each on 8 vCPUs (AMD EPYC, Intel Xeon).", "a film's single points in VASP, in r²SCAN+rVV10, r²SCAN, PBEsol and the LDA, with Bader's charges by critic2, 2 runs (48 to 51 atoms): 642 to 690 s each on 16 vCPUs (AMD EPYC, Intel Xeon).", "a film's one-shot HSE06 single point in VASP, after one in r²SCAN+rVV10, 2 runs (48 to 51 atoms): 578 to 694 s each on 16 vCPUs (Intel Xeon).", "a film's HSE06 single point in VASP, after one in r²SCAN+rVV10, 2 runs (48 to 51 atoms): 4,212 to 4,515 s each on 32 vCPUs (Intel Xeon).", "a crystal's single points in VASP, in r²SCAN+rVV10, r²SCAN, PBEsol and the LDA, with Bader's charges by critic2, 2 runs (12 atoms): 135 to 179 s each on 8 vCPUs (AMD EPYC).", "a crystal's one-shot HSE06 single point in VASP, after one in r²SCAN+rVV10, 4 runs (12 atoms): 174 to 293 s each on 8 vCPUs (AMD EPYC).", "a crystal's HSE06 single point in VASP, after one in r²SCAN+rVV10, 4 runs (12 atoms): 929 to 1,441 s each on 32 vCPUs (AMD EPYC).", "a crystal's single points in VASP, in r²SCAN+rVV10, r²SCAN, PBEsol and the LDA, with Bader's charges by critic2, 2 runs (12 atoms): 169 to 322 s each on 16 vCPUs (AMD EPYC).", "a molecule's r²SCAN+rVV10 relaxation in VASP, and its single points in the other functionals (3 atoms): 457 s on 16 vCPUs (AMD EPYC)."]}